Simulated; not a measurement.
{"material": "amorphous Ge₂₄Te₇₆", "family": "selector and phase-change alloys", "design": {"base": "Te", "second": "Ge", "second_percent": 24, "third": null, "third_percent": 0, "fourth": null, "fourth_percent": 0}, "nominal_atomic_percent": {"Ge": 24.0, "Te": 76.0}, "method": "One cell of this glass, which learned potentials quenched from the melt and DFT then relaxed. One cell's values scatter about the glass's. The melts were cooled under a load, which was chosen to bring six trial glasses near their measured densities. So fast a quench leaves more disorder than a real glass has, and the composition may really crystallise or unmix. VASP then calculated the cells in r²SCAN+rVV10 at one k-point, without spin. A cell counts as relaxed if no force is over 0.15 eV/Å. A learned potential proposes how the ions follow a strain or a field, and directions in which it slides are pinned. That can leave one cell's modulus a fifth too high. The moduli are Voigt's averages, an upper bound. Neighbours are counted within 0.4 Å of the sum of their covalent radii but not across four-membered rings, and their means are over the atoms. The mean bond length averages each kind of bond's median. The formation energy is from the elements' crystals and molecules, whose runs had their own cutoff and k-meshes, with no correction. The electrons' responses are plain r²SCAN's. The spectrum is of independent electrons on a finer mesh, with the empty bands raised by HSE06's shift. Tauc's line is fitted where α is 100,000 to 400,000 per cm. The index is at 1550 nm, from that spectrum alone. The index leaves out the defects' absorption, below the Tauc gap or under 0.25 eV in r²SCAN. A nearly gapless cell's index can be a fifth from the others'.", "check_against_measurements": {"summary": "Against measurements on chalcogenide films and glasses, this method's mean error, and its root-mean-square error in a change, were: density 3% low and 4% (32 cases, and 1 with no value); Young's modulus 14% low and 20% (32 cases); index 7% high and 11% (18 cases); dielectric constant κ 4% high and 24% (8 cases, and 2 with no value); Tauc gap 22% low and 29% (27 cases). Over amorphous materials of all sorts, they were 1% high and 2% for 50 bond lengths, and 1% high and 13% for 53 coordination numbers. Between like materials the Tauc gap did no better than predicting no change. There were too few cases to judge dielectric constant κ. No formation energy or thermal conductivity was compared.", "properties": {"density": {"bar": "met", "least_change_taken_as_resolved": "10%"}, "Young's modulus": {"bar": "missed, with an error in a change of 20%, against a bar of 13% and 44% for predicting no change", "least_change_taken_as_resolved": "22%"}, "refractive index": {"bar": "missed, with an error in a change of 11%, against a bar of 3.5% and 22% for predicting no change", "least_change_taken_as_resolved": "13%"}, "mean bond length": {"bar": "missed, with an error in a change of 2.7% among films, against a bar of 2% and 22% for predicting no change", "least_change_taken_as_resolved": "4%"}, "mean coordination number": {"bar": "missed, with an error in a change of 13% (15% among films), against a bar of 10% and 69% for predicting no change", "least_change_taken_as_resolved": "17%"}}, "failed": {"Tauc gap, between like materials": "an error in a change of 29%, against a bar of 9% and 24% for predicting no change"}}, "atoms_in_the_cell": {"Ge": 24, "Te": 76}, "density_g_per_cm3": 5.439, "youngs_modulus_gpa": 21.088, "mean_coordination": 2.58, "mean_bond_length_angstrom": 2.712, "formation_energy_ev_per_atom": 0.071, "bulk_modulus_gpa": 16.889, "shear_modulus_gpa": 8.161, "failures": [], "structure_from_the_learned_potential": {"cubic_cell_side_angstrom": 15.03, "positions_angstrom": {"Ge": [[14.154, 8.93, 5.645], [1.475, 11.012, 6.3], [10.242, 9.383, 6.595], [6.141, 9.582, 2.187], [8.276, 8.466, 10.304], [4.106, 3.591, 2.479], [8.589, 12.718, 8.116], [8.52, 14.665, 4.743], [0.186, 14.974, 10.661], [13.235, 3.74, 3.768], [4.846, 6.643, 4.449], [5.935, 11.312, 10.365], [10.593, 2.197, 6.522], [0.544, 14.159, 0.607], [2.275, 4.812, 6.705], [3.423, 3.226, 8.226], [8.116, 2.937, 12.436], [6.892, 14.454, 11.714], [6.364, 5.395, 9.95], [4.142, 7.198, 0.004], [11.871, 6.013, 6.634], [3.148, 13.848, 9.268], [12.229, 7.497, 2.977], [5.848, 13.354, 2.154]], "Te": [[0.422, 13.382, 5.972], [7.661, 4.842, 2.723], [7.124, 5.342, 12.5], [0.243, 3.721, 0.525], [13.181, 7.303, 14.142], [6.104, 3.888, 0.677], [11.474, 3.966, 8.197], [8.987, 2.262, 10.111], [3.376, 10.728, 9.71], [11.711, 13.846, 14.518], [3.264, 7.182, 6.442], [13.882, 3.567, 11.615], [10.563, 3.195, 4.086], [12.051, 9.972, 4.552], [7.938, 12.267, 5.531], [2.689, 0.884, 7.301], [5.855, 2.983, 9.083], [9.574, 14.856, 0.967], [2.463, 0.333, 1.927], [6.192, 12.314, 13.082], [1.624, 12.737, 13.707], [10.295, 8.098, 12.005], [3.727, 5.257, 13.283], [2.605, 0.609, 11.299], [1.151, 9.542, 4.144], [0.387, 5.351, 8.398], [8.155, 1.297, 6.731], [1.585, 3.667, 4.517], [11.837, 11.559, 10.225], [8.548, 6.289, 8.883], [7.761, 11.604, 1.816], [3.162, 6.26, 2.34], [6.226, 1.376, 13.284], [4.697, 0.489, 5.315], [0.076, 13.102, 8.798], [4.624, 7.363, 9.603], [9.951, 8.397, 1.607], [6.008, 8.57, 11.714], [14.388, 12.922, 12.144], [6.641, 8.531, 4.519], [5.905, 4.331, 4.948], [14.402, 1.984, 5.746], [11.431, 4.646, 12.221], [14.13, 6.331, 5.305], [5.921, 14.058, 9.298], [4.032, 12.893, 4.02], [2.785, 2.508, 0.12], [10.009, 9.975, 14.003], [2.823, 9.39, 14.317], [12.892, 11.292, 0.665], [14.057, 9.028, 12.095], [14.246, 8.661, 1.367], [1.881, 3.789, 10.237], [7.516, 10.177, 8.322], [14.529, 12.65, 2.427], [9.47, 14.713, 11.258], [14.965, 9.672, 7.98], [11.73, 7.937, 8.352], [6.629, 7.946, 0.22], [0.972, 5.808, 13.646], [9.426, 11.745, 11.606], [12.149, 0.143, 6.496], [9.963, 5.952, 4.851], [13.713, 0.903, 14.831], [10.231, 2.853, 14.043], [4.512, 13.804, 14.945], [12.35, 4.993, 1.325], [1.643, 8.231, 11.884], [13.38, 1.535, 9.789], [9.718, 5.802, 0.483], [14.024, 1.31, 2.952], [11.163, 11.76, 7.561], [6.916, 0.625, 2.866], [3.998, 11.342, 7.034], [3.688, 10.372, 2.113], [10.916, 14.905, 3.607]]}}, "structure_relaxed_by_dft": {"cubic_cell_side_angstrom": 15.173, "positions_angstrom": {"Ge": [[14.289, 8.987, 5.715], [1.525, 11.079, 6.373], [10.352, 9.408, 6.778], [6.146, 9.709, 2.176], [8.32, 8.601, 10.476], [4.211, 3.637, 2.573], [8.826, 12.781, 8.265], [8.722, 14.63, 4.908], [0.274, 15.118, 10.72], [13.357, 3.674, 3.813], [4.814, 6.761, 4.473], [6.039, 11.501, 10.454], [10.761, 2.125, 6.608], [0.645, 14.313, 0.559], [2.259, 4.851, 6.684], [3.393, 3.278, 8.227], [8.115, 3.098, 12.461], [6.915, 14.687, 11.818], [6.34, 5.591, 10.045], [4.159, 7.26, 15.115], [11.974, 5.997, 6.67], [3.215, 14.066, 9.349], [12.224, 7.493, 3.005], [5.954, 13.519, 2.185]], "Te": [[0.387, 13.426, 6.148], [7.635, 5.029, 2.766], [7.115, 5.482, 12.628], [0.278, 3.717, 0.534], [13.212, 7.242, 14.216], [6.345, 3.443, 0.866], [11.579, 3.955, 8.266], [9.084, 2.302, 10.204], [3.482, 10.819, 9.74], [11.851, 13.994, 14.681], [3.185, 7.25, 6.437], [14.111, 3.6, 11.673], [10.649, 3.053, 4.128], [12.126, 10.036, 4.703], [8.066, 12.262, 5.713], [2.788, 0.856, 7.305], [5.906, 3.317, 8.83], [9.774, 14.985, 1.083], [2.553, 0.387, 1.975], [6.27, 12.626, 13.319], [1.76, 12.968, 13.787], [10.342, 8.166, 12.136], [3.749, 5.319, 13.362], [2.708, 0.706, 11.332], [1.085, 9.706, 4.173], [0.32, 5.404, 8.355], [8.38, 1.102, 6.948], [1.557, 3.722, 4.472], [11.863, 11.727, 10.578], [8.593, 6.425, 9.027], [7.818, 11.704, 1.861], [3.224, 6.36, 2.308], [5.989, 1.671, 12.924], [4.836, 0.558, 5.274], [0.053, 13.164, 8.946], [4.676, 7.628, 9.698], [9.995, 8.473, 1.686], [6.04, 8.706, 11.87], [14.601, 13.114, 12.3], [6.635, 8.616, 4.504], [5.884, 4.451, 4.978], [14.629, 1.967, 5.724], [11.601, 4.594, 12.374], [14.245, 6.384, 5.359], [6.003, 14.194, 9.394], [4.116, 12.993, 3.985], [2.799, 2.572, 0.169], [9.934, 10.075, 14.097], [2.793, 9.414, 14.347], [13.038, 11.307, 0.613], [14.082, 8.993, 12.213], [14.221, 8.663, 1.306], [1.885, 3.96, 10.262], [7.609, 10.282, 8.46], [14.763, 12.689, 2.293], [9.514, 15.005, 11.482], [0.074, 9.631, 8.049], [11.945, 7.909, 8.411], [6.641, 8.075, 0.173], [0.975, 5.802, 13.783], [9.405, 11.945, 11.869], [12.372, 0.107, 6.574], [10.027, 5.774, 4.927], [13.871, 0.877, 14.96], [10.159, 2.963, 14.16], [4.634, 14.145, 15.144], [12.216, 5.066, 1.318], [1.577, 8.262, 12.002], [13.613, 1.559, 9.836], [9.661, 5.899, 0.493], [14.183, 1.26, 2.951], [11.389, 11.723, 7.826], [7.131, 0.538, 3.083], [4.06, 11.4, 7.086], [3.73, 10.599, 2.072], [11.115, 14.955, 3.751]]}}, "run_times": ["melt and quench on a learned NEP in LAMMPS, and an anneal on PET-MAD-S 1.6, 6 runs (100 atoms): 872 to 1,096 s each on 4 vCPUs (AMD EPYC).", "r²SCAN+rVV10 relaxation in VASP, 6 runs (100 atoms): 764 to 2,075 s each on 16 vCPUs (AMD EPYC, Intel Xeon).", "r²SCAN response to a field in VASP, 4 runs (100 atoms): 1,755 to 3,800 s each on 16 vCPUs (AMD EPYC, Intel Xeon).", "r²SCAN+rVV10 force constants in VASP, 4 runs (100 atoms): 500 to 889 s each on 16 vCPUs (AMD EPYC, Intel Xeon).", "r²SCAN+rVV10 elastic constants in VASP, 6 runs (100 atoms): 815 to 1,990 s each on 16 vCPUs (AMD EPYC, Intel Xeon).", "HSE06 levels in VASP, 4 runs (100 atoms): 275 to 315 s each on 16 vCPUs (AMD EPYC, Intel Xeon).", "r²SCAN optical spectrum in VASP, 4 runs (100 atoms): 399 to 823 s each on 16 vCPUs (AMD EPYC, Intel Xeon)."]}